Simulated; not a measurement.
{"series": "A free film of a compound in the phase monoclinic (P2₁/c) with (001) faces, 6 layers of cations thick, at its crystal's own lattice, with 1 × (H2O taken up) on each face of the cell", "what_changes": "the compound", "about": "These values are gathered from the members' own records, and the series may have further members that aren't given here. A pair of members is compared in the methods that have both. The methods disagree on it if two put it in opposite orders, each by more than any stated margin, and it's otherwise too close to tell if one is within that margin. Signs are counted likewise. A percentage is null where the mean size is within the margin. Agreement between methods doesn't show that they're right.", "quantities": [{"quantity": "the mean surface energy of its two faces, against free H2O at 0 K, in J/m²", "methods_and_checks": ["Single points, in VASP unless another code is named, on r²SCAN+rVV10 structures that the learned potential PET-MAD searched, at 0 K with static nuclei. One-shot HSE06 is HSE06's energy and levels on r²SCAN+rVV10's orbitals, without self-consistency. r²SCAN+rVV10's adsorption energies of water, with no vibrations, against 10 heats measured on oxides' powders: 39% off on average (our mark is 25%), and 10 are too large in size; the changes between them are 59% off (mark 50%), and 26 of 33 go the right way. This missed our marks. r²SCAN+rVV10's adsorption energies of water and ammonia, with no vibrations, against 6 from thermal desorption off single faces of TiO2 and MgO: 24% off on average (our mark is 25%), and 5 are too large in size; the changes between them are 40% off (mark 50%), and 6 of 6 go the right way. This met our marks. r²SCAN+rVV10's surface energies with water, against 7 measured on powders: 62% off on average (our mark is 25%), and 0 are too large in size; the changes between them are 92% off (mark 50%), and 13 of 17 go the right way. This missed our marks. A search with twice the effort, from another seed, found a lower form, by over 0.02 J/m², in 3 of 34 films with an ending or moved ions that keep their phase. The largest gain was 0.09 J/m², or 8% of their mean surface energy. The records give the forms so found, but a film with no such start may have missed as much."], "members": [{"member": "HfO2", "r²SCAN+rVV10": 0.626, "r²SCAN": 0.476, "PBEsol": 0.425, "LDA": 0.391, "one-shot HSE06": 0.463, "HSE06": 0.458}, {"member": "ZrO2", "r²SCAN+rVV10": 0.548, "r²SCAN": 0.409, "PBEsol": 0.379, "LDA": 0.357, "one-shot HSE06": 0.407, "HSE06": 0.403}, {"member": "Hf0.5Zr0.5O2", "r²SCAN+rVV10": 0.583, "r²SCAN": 0.438, "PBEsol": 0.399, "LDA": 0.371, "one-shot HSE06": 0.431, "HSE06": 0.427}], "agreement": {"margin": 0.02, "all methods": {"on_each_member's_sign": {"agree": 3, "disagree": 0}, "on_each_pair's_order": {"agree": 1, "disagree": 0, "too_close_to_tell": 2}}, "r²SCAN against r²SCAN+rVV10": {"on_each_member's_sign": {"agree": 3, "disagree": 0}, "on_each_pair's_order": {"agree": 3, "disagree": 0}, "mean_difference": -0.145, "mean_absolute_difference_as_percent_of_the_mean_size": 24.7, "mean_absolute_difference_in_changes_between_members_as_percent_of_their_mean_size": 14.1}, "PBEsol against r²SCAN+rVV10": {"on_each_member's_sign": {"agree": 3, "disagree": 0}, "on_each_pair's_order": {"agree": 2, "disagree": 0, "too_close_to_tell": 1}, "mean_difference": -0.185, "mean_absolute_difference_as_percent_of_the_mean_size": 31.5, "mean_absolute_difference_in_changes_between_members_as_percent_of_their_mean_size": 41.0}, "LDA against r²SCAN+rVV10": {"on_each_member's_sign": {"agree": 3, "disagree": 0}, "on_each_pair's_order": {"agree": 1, "disagree": 0, "too_close_to_tell": 2}, "mean_difference": -0.213, "mean_absolute_difference_as_percent_of_the_mean_size": 36.3, "mean_absolute_difference_in_changes_between_members_as_percent_of_their_mean_size": 56.4}, "one-shot HSE06 against r²SCAN+rVV10": {"on_each_member's_sign": {"agree": 3, "disagree": 0}, "on_each_pair's_order": {"agree": 3, "disagree": 0}, "mean_difference": -0.152, "mean_absolute_difference_as_percent_of_the_mean_size": 26.0, "mean_absolute_difference_in_changes_between_members_as_percent_of_their_mean_size": 28.2}, "HSE06 against r²SCAN+rVV10": {"on_each_member's_sign": {"agree": 3, "disagree": 0}, "on_each_pair's_order": {"agree": 3, "disagree": 0}, "mean_difference": -0.156, "mean_absolute_difference_as_percent_of_the_mean_size": 26.7, "mean_absolute_difference_in_changes_between_members_as_percent_of_their_mean_size": 29.5}}}, {"quantity": "the film's energy over the compound's usual crystal, against free H2O at 0 K, in meV per cation", "methods_and_checks": ["Single points, in VASP unless another code is named, on r²SCAN+rVV10 structures that the learned potential PET-MAD searched, at 0 K with static nuclei. One-shot HSE06 is HSE06's energy and levels on r²SCAN+rVV10's orbitals, without self-consistency. r²SCAN+rVV10's adsorption energies of water, with no vibrations, against 10 heats measured on oxides' powders: 39% off on average (our mark is 25%), and 10 are too large in size; the changes between them are 59% off (mark 50%), and 26 of 33 go the right way. This missed our marks. r²SCAN+rVV10's adsorption energies of water and ammonia, with no vibrations, against 6 from thermal desorption off single faces of TiO2 and MgO: 24% off on average (our mark is 25%), and 5 are too large in size; the changes between them are 40% off (mark 50%), and 6 of 6 go the right way. This met our marks. r²SCAN+rVV10's surface energies with water, against 7 measured on powders: 62% off on average (our mark is 25%), and 0 are too large in size; the changes between them are 92% off (mark 50%), and 13 of 17 go the right way. This missed our marks. A search with twice the effort, from another seed, found a lower form, by over 0.02 J/m², in 3 of 34 films with an ending or moved ions that keep their phase. The largest gain was 0.09 J/m², or 8% of their mean surface energy. The records give the forms so found, but a film with no such start may have missed as much."], "members": [{"member": "HfO2", "r²SCAN+rVV10": 171.7, "r²SCAN": 130.6, "PBEsol": 116.6, "LDA": 107.1, "one-shot HSE06": 126.9, "HSE06": 125.7}, {"member": "ZrO2", "r²SCAN+rVV10": 153.0, "r²SCAN": 114.1, "PBEsol": 105.7, "LDA": 99.6, "one-shot HSE06": 113.5, "HSE06": 112.5}, {"member": "Hf0.5Zr0.5O2", "r²SCAN+rVV10": 161.8, "r²SCAN": 121.6, "PBEsol": 110.6, "LDA": 103.0, "one-shot HSE06": 119.4, "HSE06": 118.3}], "agreement": {"margin": 3.0, "all methods": {"on_each_member's_sign": {"agree": 3, "disagree": 0}, "on_each_pair's_order": {"agree": 3, "disagree": 0}}, "r²SCAN against r²SCAN+rVV10": {"on_each_member's_sign": {"agree": 3, "disagree": 0}, "on_each_pair's_order": {"agree": 3, "disagree": 0}, "mean_difference": -40.1, "mean_absolute_difference_as_percent_of_the_mean_size": 24.7, "mean_absolute_difference_in_changes_between_members_as_percent_of_their_mean_size": 11.8}, "PBEsol against r²SCAN+rVV10": {"on_each_member's_sign": {"agree": 3, "disagree": 0}, "on_each_pair's_order": {"agree": 3, "disagree": 0}, "mean_difference": -51.2, "mean_absolute_difference_as_percent_of_the_mean_size": 31.6, "mean_absolute_difference_in_changes_between_members_as_percent_of_their_mean_size": 41.7}, "LDA against r²SCAN+rVV10": {"on_each_member's_sign": {"agree": 3, "disagree": 0}, "on_each_pair's_order": {"agree": 3, "disagree": 0}, "mean_difference": -58.9, "mean_absolute_difference_as_percent_of_the_mean_size": 36.3, "mean_absolute_difference_in_changes_between_members_as_percent_of_their_mean_size": 59.9}, "one-shot HSE06 against r²SCAN+rVV10": {"on_each_member's_sign": {"agree": 3, "disagree": 0}, "on_each_pair's_order": {"agree": 3, "disagree": 0}, "mean_difference": -42.2, "mean_absolute_difference_as_percent_of_the_mean_size": 26.0, "mean_absolute_difference_in_changes_between_members_as_percent_of_their_mean_size": 28.3}, "HSE06 against r²SCAN+rVV10": {"on_each_member's_sign": {"agree": 3, "disagree": 0}, "on_each_pair's_order": {"agree": 3, "disagree": 0}, "mean_difference": -43.3, "mean_absolute_difference_as_percent_of_the_mean_size": 26.7, "mean_absolute_difference_in_changes_between_members_as_percent_of_their_mean_size": 29.4}}}, {"quantity": "the film's gap, in eV", "methods_and_checks": ["Single points, in VASP unless another code is named, on r²SCAN+rVV10 structures that the learned potential PET-MAD searched, at 0 K with static nuclei. One-shot HSE06 is HSE06's energy and levels on r²SCAN+rVV10's orbitals, without self-consistency. The crystals' ionisation energies in HSE06, one-shot or self-consistent, against 9 from photoemission on oxides and GaN: 7% off on average (our mark is 10%), and 3 are too large in size; the changes between them are 71% off (mark 50%), and 24 of 27 go the right way. This missed our marks. A search with twice the effort, from another seed, found a lower form, by over 0.02 J/m², in 3 of 34 films with an ending or moved ions that keep their phase. The largest gain was 0.09 J/m², or 8% of their mean surface energy. The records give the forms so found, but a film with no such start may have missed as much. With hydrogen on the faces, the levels depend on which of several nearly tied arrangements is lowest. In 33 of our first 94 watered films with several forms, those within 0.1 eV of each other differed by over 0.5 eV in the vacuum's step, and by up to 1.9 eV, or 30% of an ionisation energy. One-shot gaps are wider than self-consistent ones by 10% in TiO2, 32% in CeO2, and within 5% of them in our other compounds that had both."], "members": [{"member": "HfO2", "r²SCAN+rVV10": 4.66, "one-shot HSE06": 5.9, "HSE06": 5.79}, {"member": "ZrO2", "r²SCAN+rVV10": 4.24, "one-shot HSE06": 5.44, "HSE06": 5.34}, {"member": "Hf0.5Zr0.5O2", "r²SCAN+rVV10": 4.38, "one-shot HSE06": 5.61, "HSE06": 5.51}], "agreement": {"margin": 0.05, "all methods": {"on_each_member's_sign": {"agree": 3, "disagree": 0}, "on_each_pair's_order": {"agree": 3, "disagree": 0}}, "one-shot HSE06 against r²SCAN+rVV10": {"on_each_member's_sign": {"agree": 3, "disagree": 0}, "on_each_pair's_order": {"agree": 3, "disagree": 0}, "mean_difference": 1.22, "mean_absolute_difference_as_percent_of_the_mean_size": 27.6, "mean_absolute_difference_in_changes_between_members_as_percent_of_their_mean_size": 9.5}, "HSE06 against r²SCAN+rVV10": {"on_each_member's_sign": {"agree": 3, "disagree": 0}, "on_each_pair's_order": {"agree": 3, "disagree": 0}, "mean_difference": 1.12, "mean_absolute_difference_as_percent_of_the_mean_size": 25.3, "mean_absolute_difference_in_changes_between_members_as_percent_of_their_mean_size": 7.1}}}, {"quantity": "the crystal's ionisation energy through the film's faces, as their mean, in eV", "methods_and_checks": ["Single points, in VASP unless another code is named, on r²SCAN+rVV10 structures that the learned potential PET-MAD searched, at 0 K with static nuclei. One-shot HSE06 is HSE06's energy and levels on r²SCAN+rVV10's orbitals, without self-consistency. The crystals' ionisation energies in HSE06, one-shot or self-consistent, against 9 from photoemission on oxides and GaN: 7% off on average (our mark is 10%), and 3 are too large in size; the changes between them are 71% off (mark 50%), and 24 of 27 go the right way. This missed our marks. A search with twice the effort, from another seed, found a lower form, by over 0.02 J/m², in 3 of 34 films with an ending or moved ions that keep their phase. The largest gain was 0.09 J/m², or 8% of their mean surface energy. The records give the forms so found, but a film with no such start may have missed as much. With hydrogen on the faces, the levels depend on which of several nearly tied arrangements is lowest. In 33 of our first 94 watered films with several forms, those within 0.1 eV of each other differed by over 0.5 eV in the vacuum's step, and by up to 1.9 eV, or 30% of an ionisation energy. One-shot gaps are wider than self-consistent ones by 10% in TiO2, 32% in CeO2, and within 5% of them in our other compounds that had both."], "members": [{"member": "HfO2", "r²SCAN+rVV10": 7.11, "one-shot HSE06": 7.85, "HSE06": 7.84}, {"member": "ZrO2", "r²SCAN+rVV10": 7.07, "one-shot HSE06": 7.8, "HSE06": 7.8}, {"member": "Hf0.5Zr0.5O2", "r²SCAN+rVV10": 7.08, "one-shot HSE06": 7.81, "HSE06": 7.81}], "agreement": {"margin": 0.05, "all methods": {"on_each_member's_sign": {"agree": 3, "disagree": 0}, "on_each_pair's_order": {"agree": 0, "disagree": 0, "too_close_to_tell": 3}}, "one-shot HSE06 against r²SCAN+rVV10": {"on_each_member's_sign": {"agree": 3, "disagree": 0}, "on_each_pair's_order": {"agree": 0, "disagree": 0, "too_close_to_tell": 3}, "mean_difference": 0.733, "mean_absolute_difference_as_percent_of_the_mean_size": 10.3, "mean_absolute_difference_in_changes_between_members_as_percent_of_their_mean_size": null}, "HSE06 against r²SCAN+rVV10": {"on_each_member's_sign": {"agree": 3, "disagree": 0}, "on_each_pair's_order": {"agree": 0, "disagree": 0, "too_close_to_tell": 3}, "mean_difference": 0.73, "mean_absolute_difference_as_percent_of_the_mean_size": 10.3, "mean_absolute_difference_in_changes_between_members_as_percent_of_their_mean_size": null}}}, {"quantity": "the energy of the change from the bare film, against free H2O at 0 K, in eV for each (H2O taken up)", "methods_and_checks": ["Single points, in VASP unless another code is named, on r²SCAN+rVV10 structures that the learned potential PET-MAD searched, at 0 K with static nuclei. One-shot HSE06 is HSE06's energy and levels on r²SCAN+rVV10's orbitals, without self-consistency. r²SCAN+rVV10's adsorption energies of water, with no vibrations, against 10 heats measured on oxides' powders: 39% off on average (our mark is 25%), and 10 are too large in size; the changes between them are 59% off (mark 50%), and 26 of 33 go the right way. This missed our marks. r²SCAN+rVV10's adsorption energies of water and ammonia, with no vibrations, against 6 from thermal desorption off single faces of TiO2 and MgO: 24% off on average (our mark is 25%), and 5 are too large in size; the changes between them are 40% off (mark 50%), and 6 of 6 go the right way. This met our marks. r²SCAN+rVV10's surface energies with water, against 7 measured on powders: 62% off on average (our mark is 25%), and 0 are too large in size; the changes between them are 92% off (mark 50%), and 13 of 17 go the right way. This missed our marks. A search with twice the effort, from another seed, found a lower form, by over 0.02 J/m², in 3 of 34 films with an ending or moved ions that keep their phase. The largest gain was 0.09 J/m², or 8% of their mean surface energy. The records give the forms so found, but a film with no such start may have missed as much."], "members": [{"member": "HfO2", "r²SCAN+rVV10": -2.316, "r²SCAN": -2.125, "PBEsol": -2.097, "LDA": -2.629, "one-shot HSE06": -1.899, "HSE06": -1.898}, {"member": "ZrO2", "r²SCAN+rVV10": -2.14, "r²SCAN": -1.962, "PBEsol": -1.958, "LDA": -2.485, "one-shot HSE06": -1.792, "HSE06": -1.798}, {"member": "Hf0.5Zr0.5O2", "r²SCAN+rVV10": -2.227, "r²SCAN": -2.045, "PBEsol": -2.026, "LDA": -2.548, "one-shot HSE06": -1.847, "HSE06": -1.849}], "agreement": {"margin": 0.03, "all methods": {"on_each_member's_sign": {"agree": 3, "disagree": 0}, "on_each_pair's_order": {"agree": 3, "disagree": 0}}, "r²SCAN against r²SCAN+rVV10": {"on_each_member's_sign": {"agree": 3, "disagree": 0}, "on_each_pair's_order": {"agree": 3, "disagree": 0}, "mean_difference": 0.184, "mean_absolute_difference_as_percent_of_the_mean_size": 8.2, "mean_absolute_difference_in_changes_between_members_as_percent_of_their_mean_size": 7.4}, "PBEsol against r²SCAN+rVV10": {"on_each_member's_sign": {"agree": 3, "disagree": 0}, "on_each_pair's_order": {"agree": 3, "disagree": 0}, "mean_difference": 0.201, "mean_absolute_difference_as_percent_of_the_mean_size": 9.0, "mean_absolute_difference_in_changes_between_members_as_percent_of_their_mean_size": 21.0}, "LDA against r²SCAN+rVV10": {"on_each_member's_sign": {"agree": 3, "disagree": 0}, "on_each_pair's_order": {"agree": 3, "disagree": 0}, "mean_difference": -0.326, "mean_absolute_difference_as_percent_of_the_mean_size": 14.6, "mean_absolute_difference_in_changes_between_members_as_percent_of_their_mean_size": 18.2}, "one-shot HSE06 against r²SCAN+rVV10": {"on_each_member's_sign": {"agree": 3, "disagree": 0}, "on_each_pair's_order": {"agree": 3, "disagree": 0}, "mean_difference": 0.382, "mean_absolute_difference_as_percent_of_the_mean_size": 17.1, "mean_absolute_difference_in_changes_between_members_as_percent_of_their_mean_size": 39.2}, "HSE06 against r²SCAN+rVV10": {"on_each_member's_sign": {"agree": 3, "disagree": 0}, "on_each_pair's_order": {"agree": 3, "disagree": 0}, "mean_difference": 0.379, "mean_absolute_difference_as_percent_of_the_mean_size": 17.0, "mean_absolute_difference_in_changes_between_members_as_percent_of_their_mean_size": 43.2}}}, {"quantity": "the mean surface stress, in N/m", "methods_and_checks": ["Single points, in VASP unless another code is named, on r²SCAN+rVV10 structures that the learned potential PET-MAD searched, at 0 K with static nuclei. One-shot HSE06 is HSE06's energy and levels on r²SCAN+rVV10's orbitals, without self-consistency. It hasn't been checked against measurements. A search with twice the effort, from another seed, found a lower form, by over 0.02 J/m², in 3 of 34 films with an ending or moved ions that keep their phase. The largest gain was 0.09 J/m², or 8% of their mean surface energy. The records give the forms so found, but a film with no such start may have missed as much."], "members": [{"member": "HfO2", "r²SCAN+rVV10": 0.98}, {"member": "ZrO2", "r²SCAN+rVV10": 0.88}, {"member": "Hf0.5Zr0.5O2", "r²SCAN+rVV10": 0.9}]}]}